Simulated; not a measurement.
{"formula": "MgSO3·6H2O", "space_group": "R3", "property": "orbital make-up of the electronic states", "method": {"name": "r²SCAN+rVV10, with Löwdin's projections of the states", "program": "our DFT code", "known_error": "In our tests on 61 crystals, our DFT code and VASP agreed within 0.05 eV on a centre and 1 point on a share nine times in ten, but another choice of orbitals often changes a share by 10 to 60% of itself, and typically moves a centre by 0.1 eV, or by 0.3 for an early metal's d and 0.7 for a metal's p."}, "notes": ["Our DFT code projects the states on free atoms' orbitals, made orthogonal by Löwdin's method, and our own script averages over energy, so counts and shares are approximate.", "A shell's centre is the mean energy of the middle 80% of its filled states, over all its element's atoms, and its marks are the means around their 10% and 90% points. Its count includes its share of the bonds, so a formally empty shell has one too.", "What a shell has below the lowest energy that is counted, as in the 2s bands of N, O and F, is left out, so its count can be short.", "Energies are from the valence-band top, and states are counted down to −12 eV. A shell may have gaps between its marks, so its centre is a mean and needn't be a level. Weight in a distant band can pull a mark far out, and the centre too.", "The shares of the highest filled and the lowest empty state are means over any states that are degenerate with them. Those within 0.3 eV can differ, since a flatter band nearby can outweigh that state.", "The remaining notes are on the crystal's structure and ground state.", "In a crystal of molecules, the gap in r²SCAN+rVV10 was typically 35 to 45% narrower than by G₀W₀ in our tests."], "caution": "Some of these results are doubtful; see the notes after them.", "values": {"filled_shells": {"H 1s": {"electrons_per_atom": 0.4, "centre_eV": -7.44, "lower_mark_eV": -8.5, "upper_mark_eV": -4.6}, "S 3p": {"electrons_per_atom": 2.1, "centre_eV": -4.74, "lower_mark_eV": -7.5, "upper_mark_eV": -0.1}, "O 2p": {"electrons_per_atom": 5.0, "centre_eV": -4.05, "lower_mark_eV": -7.9, "upper_mark_eV": -1.4}}, "shares_within_0.3_eV_of_the_valence_band_top_percent": {"O 2p": 58, "S 3p": 21, "H 1s": 3, "the rest": 18}, "shares_within_0.3_eV_of_the_conduction_band_bottom_percent": {"H 1s": 43, "S 3p": 7, "O 2p": 6, "the rest": 44}, "shares_of_the_highest_filled_state_percent": {"O 2p": 58, "S 3p": 22, "H 1s": 2, "the rest": 17}, "shares_of_the_lowest_empty_state_percent": {"H 1s": 45, "S 3p": 4, "O 2p": 4, "the rest": 47}}, "structure": {"cell": {"a": 8.729, "c": 9}, "sites": [["Mg", "3a", 0, 0, -0.0021], ["H", "9b", 0.0143, 0.5977, 0.7869], ["H", "9b", 0.026, 0.8438, 0.2485], ["H", "9b", 0.035, 0.4793, 0.5042], ["H", "9b", 0.1269, 0.3626, 0.5015], ["S", "3a", 0, 0, 0.5034], ["O", "9b", 0.0009, 0.8101, 0.1419], ["O", "9b", 0.0524, 0.8725, 0.4309], ["O", "9b", 0.1318, 0.4676, 0.5465]], "relaxed_in": "r²SCAN+rVV10", "starting_structure": "a measured one from the Crystallography Open Database"}, "ground_state": {"method": "r²SCAN+rVV10", "program": "our DFT code", "energy_above_hull_meV_per_atom": 17, "magnetic_order": "none"}, "notes_on_the_results": {"notes": ["The rest of the states lies in shells that aren't named, such as most elements' outer s, or in no orbital, as between the atoms. At the conduction-band bottom it is so large that the named shells are a poor description. Most metals' empty p shells aren't projected on, so their neighbours' counts and shares take in part of that weight."]}, "run_times": {"this_property": ["Our DFT code, r²SCAN+rVV10 single point with density of states (23 atoms, 5×5×5 k-mesh, 10×10×10 k-mesh for the density of states): 26 s on 16 vCPUs (AMD EPYC)."]}}